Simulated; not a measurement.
{"material": "amorphous Ca₆₀Al₃₀Ga₁₀", "nominal_atomic_percent": {"Al": 30.0, "Ca": 60.0, "Ga": 10.0}, "how_its_cells_were_made": "The learned potential PET-MAD-S 1.6 cooled 6 melts of about 100 atoms (starting temperature 1400 to 1600 K) at 16 to 17 K/ps, with its pressure corrected to DFT's, to 45% of their starting temperature, and then to 300 K in a few ps. VASP, in r²SCAN at one k-point, without spin, then relaxed each glass's atoms and volume at 0 K. So fast a quench leaves more disorder than a real glass has, and the composition may really crystallise or unmix.", "cell": "Number 3 of 6. One cell's values scatter about the glass's.", "atoms_in_the_cell": {"Al": 30, "Ca": 60, "Ga": 10}, "structure": {"method": "A learned potential's quench, relaxed in r²SCAN by VASP.", "cubic_cell_side_angstrom": 14.509, "positions_angstrom": {"Al": [[10.09, 12.79, 6.41], [4.02, 10.67, 7.92], [2.88, 0.63, 5.88], [3.91, 8.48, 9.59], [9.3, 7.73, 2.18], [7.53, 3.19, 8.33], [8.32, 14.28, 5.04], [3.44, 11.81, 1.58], [1.14, 2.5, 7.41], [11.53, 7.54, 11.35], [11.0, 3.48, 4.96], [14.25, 8.3, 1.59], [4.88, 13.12, 11.8], [2.87, 3.1, 9.94], [9.64, 4.66, 7.1], [6.69, 8.14, 11.29], [0.83, 5.88, 1.18], [4.1, 2.11, 3.96], [1.46, 8.36, 10.91], [12.92, 5.28, 10.35], [8.09, 4.17, 13.41], [13.69, 7.63, 9.63], [7.02, 5.43, 7.1], [1.6, 2.66, 4.67], [11.05, 3.68, 9.32], [11.89, 9.12, 2.97], [7.88, 12.21, 3.51], [14.06, 1.73, 13.47], [4.49, 13.2, 9.05], [3.16, 0.96, 8.5]], "Ca": [[2.85, 8.33, 2.14], [8.29, 0.32, 1.77], [2.53, 11.3, 10.7], [11.49, 14.17, 12.82], [5.43, 10.41, 13.66], [1.49, 9.89, 13.88], [4.12, 3.67, 6.78], [5.93, 9.9, 3.09], [13.03, 4.64, 7.15], [9.58, 10.13, 11.03], [11.94, 6.46, 1.07], [3.35, 5.18, 3.57], [1.64, 14.33, 3.2], [5.26, 13.81, 3.65], [6.2, 6.75, 0.75], [1.13, 9.37, 7.92], [6.14, 10.88, 10.18], [5.79, 3.31, 1.63], [8.88, 5.67, 10.23], [4.66, 3.62, 12.86], [0.09, 7.64, 4.74], [1.55, 5.73, 8.93], [13.3, 0.92, 5.53], [7.64, 3.0, 4.96], [12.14, 10.08, 14.38], [12.13, 1.57, 1.46], [5.27, 5.45, 9.65], [10.04, 1.46, 7.22], [9.12, 7.35, 13.38], [10.77, 6.54, 4.71], [0.27, 13.32, 14.34], [13.41, 10.42, 10.84], [8.28, 13.39, 9.09], [14.49, 11.01, 2.9], [4.6, 0.13, 0.15], [2.89, 11.24, 5.05], [5.89, 0.68, 6.92], [1.8, 2.76, 1.23], [13.76, 2.13, 9.94], [9.01, 2.04, 11.02], [13.75, 4.28, 3.51], [2.14, 0.46, 11.63], [5.64, 1.36, 10.44], [11.08, 12.83, 3.31], [1.13, 4.19, 12.4], [7.11, 6.56, 4.23], [1.14, 13.22, 7.71], [7.3, 8.42, 8.05], [11.49, 3.97, 12.75], [4.12, 7.73, 6.34], [9.47, 4.14, 1.89], [12.58, 10.78, 6.29], [7.76, 13.41, 13.02], [11.83, 13.17, 9.02], [14.05, 7.05, 12.95], [6.76, 11.65, 6.44], [3.75, 7.14, 12.53], [9.42, 9.87, 4.83], [11.05, 7.88, 8.22], [8.83, 10.67, 1.0]], "Ga": [[3.01, 12.41, 13.45], [6.95, 1.81, 13.65], [1.35, 5.0, 5.91], [13.61, 4.06, 0.36], [9.54, 10.71, 7.97], [6.33, 12.33, 1.26], [9.56, 1.93, 14.02], [3.29, 5.44, 0.49], [6.54, 5.84, 12.33], [10.23, 1.31, 3.94]]}}, "density": {"method": "The volume that VASP's r²SCAN gave after the learned potential's quench.", "known_error": "Against 31 measured amorphous metals it was 3% high on average, and its root-mean-square error in a change was 9%.", "g_per_cm3": 2.13}, "resistivity": {"method": "Calculated by the Kubo–Greenwood formula, in r²SCAN without spin, by our plane-wave PAW DFT code, at 500 eV on a shifted 3×3×3 mesh. The formula's delta function is broadened to a half-width of 0.1 eV at 1/e of its height. The conductivity is averaged over the axes. The structure is VASP's relaxed one, with no thermal motion, so the temperature enters only by the Fermi function. Spin–orbit coupling, localisation beyond the cell, and a real sample's impurities, voids and surfaces are left out.", "known_error": "It narrowly missed our bar on 93 measured amorphous metals with under 40% of Mn, Fe and Co. It was about 10% low on average, and the root-mean-square error of the logarithm was 26% (32% among films), against 53% for one constant. By a split made afterwards, the 71 that are based on transition metals give 21% against 28%, with 83% of clearly different pairs in the right order, where our bar is 85%. All ten that measure over 300 µΩ cm came out at 0.4 to 0.7 of that. Only one of the 93 held nitrogen, and none was a boride or phosphide of an early transition metal.", "at_300_k_microohm_cm": 286.0, "at_other_broadenings_microohm_cm": {"0.05 eV": 292.0, "0.2 eV": 264.0, "0.4 eV": 236.0}, "notes_on_the_results": {"cautions": ["The ten checked alloys that were calculated at over 200 µΩ cm came out at 0.5 to 1.4 of their measured values, and mostly too low."]}}, "density_of_states": {"method": "Our sums over the same levels, in r²SCAN without spin, by our plane-wave PAW DFT code, each broadened by exp(−x²/s²) with s = 0.15 eV, and counting both spins.", "known_error": "It wasn't checked against measurements. A measured Sommerfeld coefficient is larger than the bare one, by the electrons' coupling to vibrations and spins.", "at_the_fermi_level_per_ev_and_atom": 0.59}, "run_times": ["r²SCAN ground state and Kubo–Greenwood sums in our DFT code (100 atoms): 395 s on 16 vCPUs (AMD EPYC)."]}